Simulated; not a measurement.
{"formula": "GdNi", "space_group": "Cmcm", "property": "an error bar on a formation energy", "method": {"name": "BEEF-vdW's ensemble, starting from the crystal as relaxed in r²SCAN", "program": "VASP 6.6.1", "settings": {"compare": "elements"}, "run_in": "BEEF-vdW", "as_run": ["Energies in BEEF-vdW, by VASP. Each spread is one standard deviation over its ensemble of functionals, with the structures and densities held.", "The crystal was relaxed again in BEEF-vdW, from its ground state's magnetic order, and its volume grew by 3.9%."], "by_quantity": ["formation energy: BEEF-vdW, with its ensemble's spread"], "in_general": "The crystal, its elements and competing phases are relaxed in BEEF-vdW, a trained functional with an ensemble of variants (Wellendorff et al., 2012). Of our 124 nonmagnetic compounds, 65% had a measured enthalpy within one spread. BEEF-vdW's formation enthalpies were 0.18 eV per atom too shallow for insulators, 0.12 for carbides, nitrides and borides, and about right for intermetallics. The spread misses errors that all variants share, as in NiO. VASP gives the energies, their parts, forces and stresses, and ASE makes the ensemble's members from the parts. Our own scripts step the structures to their minima, take differences between phases, and work out the members' spread and shares."}, "notes": ["Energies in BEEF-vdW, by VASP. Each spread is one standard deviation over its ensemble of functionals, with the structures and densities held.", "It wasn't set against any competing phase.", "All the ensemble's functionals are GGAs, so its spread leaves out what a U or exact exchange would do to d or f electrons with moments. Our 124 test compounds had no moments."], "values": {"formation_energy_in_BEEF-vdW_in_eV_per_atom": -0.428, "spread_of_the_formation_energy_over_BEEF-vdW's_ensemble_in_eV_per_atom": 0.108}, "structure": {"cell": {"a": 3.773, "b": 10.36, "c": 4.166}, "sites": [["Gd", "4c", 0, 0.1393, 0.25], ["Ni", "4c", 0, 0.4311, 0.25]], "relaxed_in": "r²SCAN", "starting_structure": "a measured one from the Crystallography Open Database"}, "notes_on_the_results": {"notes": ["The crystal was relaxed again in BEEF-vdW, from its ground state's magnetic order, and its volume grew by 3.9%.", "Formation energy: −0.428 eV per atom, with a spread of 0.108, from hcp Gd (space group P6_3/mmc, antiferromagnetic in BEEF-vdW, unlike the real metal) and ferromagnetic fcc Ni (space group Fm-3m)."], "on_the_method": {"uncertainty_of_the_calculation": {"formation energy": "0.11 eV per atom"}}}, "run_times": {"this_calculation": ["VASP, BEEF-vdW single point (4 atoms, 75 k-points, spin-polarised, light settings): 65 s on 16 vCPUs (AMD EPYC).", "The learned potential PET-OMat, finite-difference Hessian to precondition DFT's relaxation, 2 runs (4 atoms): 7 to 8 s each on 4 vCPUs (Intel Xeon).", "VASP, BEEF-vdW relaxation, 2 runs (4 atoms, spin-polarised, 6 steps): 24 min (240 k-points) and 27 min (1,350 k-points) on 16 vCPUs.", "VASP, BEEF-vdW single point with its error ensemble, 3 runs (spin-polarised): from 40 s (1 atom, 21×21×21 k-mesh) to 59 min (4 atoms, 1,350 k-points) on 16 vCPUs (AMD EPYC), summing to 63 min.", "Together these used 30 vCPU-hours."]}}